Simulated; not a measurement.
{"property": "core-level binding energies and their shifts (XPS)", "surface": "bare CoSi₂(111), ending in a Si–Co–Si trilayer", "species": "ZnMe2 (dimethylzinc), after a reaction on the surface. It is split into CH3Zn (bonded to the surface's Co) and CH3 (bonded to the surface's Si). Within the adsorbate 1 Zn–C bond opened.", "structure_from": "r²SCAN+rVV10 in our DFT code relaxed it, after a search with a learned potential. That search was for the whole adsorbate and met this product on the way, so other products may lie lower, and the barrier to it wasn't calculated. In that functional it lies at -2.43 eV from the clean slab and the free adsorbate.", "series": ["Core levels of the products of the adsorption of ZnMe2 on bare silicides and aluminides, changing the compound"], "slab": "The slab was cut from the bulk crystal, with 3 Si–Co–Si trilayers. The lowest is held at the bulk's places. Here its cell has 54 Si, 27 Co, Zn, 2 C and 6 H in all, on 1.10 nm², which makes 0.91 of the added species per nm².", "definition": "A binding energy is the energy that takes one electron out of that atom's core shell, with the other electrons relaxed and the nuclei held, as in the main line of an X-ray photoelectron spectrum (XPS). It counts from the Fermi level. For a shift from a gas, the clean face's work function is added. A shift is this line less the other, so that a positive one is a higher binding energy. Its initial-state part is the change in the depth of the shell's Kohn–Sham level without a hole, and its final-state part is the rest, which is negative where the hole is better screened. Satellites, multiplets and vibrations are left out.", "method": "Plane-wave PAW DFT in VASP 6.6.1, in r²SCAN, RPBE and PBEsol, all on that one structure, with a cutoff of 450 eV, real-space projectors, Gaussian smearing of 0.15 eV, a shifted 3×3 mesh, and the Coulomb kernel cut off across the vacuum. The PAW files are Si_GW, Co, Zn, C and H. Each energy is the difference of two self-consistent total energies, with and without the hole (ΔSCF). The hole is spherical and has no spin, and the rest of the core is frozen. The runs have no spin. The electron goes to the Fermi level. Our own classical correction, for a charge and its mirror image with the calculated dipole, takes out the repulsion of the hole's periodic images. Charges are Bader's, from critic2, and count the hole's own. They're only a rough guide to a shift, since a hole makes its atom's basin swell, and the border between two atoms of one element moves easily. So a species' gain of Bader electrons overstates what the hole draws from the slab, most of all where its atom is bonded to the surface. A bond here is a distance within about 0.4 Å of the sum of two covalent radii.", "scale": "The calculation gives only differences, so each functional is made to match one measured line of each element, which no shift depends on: Zn 2p3/2 at 1021.8 eV from the Fermi level in zinc (as given by the X-Ray Data Booklet); C 1s at 290.84 eV in CH4 gas (as given by Wang and Chong, 2025); Co 2p3/2 at 778.06 eV from the Fermi level in CoTe₂ (as given by Shelke et al., 2025); Si 2p3/2 at 107.1 eV in SiH4 gas (our estimate from the 107.3 eV that Ozaki et al., 2016 give for Si 2p, which we take for the doublet's centre).", "known_errors": "Our lab check was on faces of metals, clean and with atoms or small molecules. r²SCAN missed 19 measured shifts of the substrate's own top atoms by 0.07 eV on average, or 20% of their mean size (RPBE by 0.06 eV and PBEsol by 0.06 eV), and by 0.1 at most, and had the right sign in 15 of the 15 of 0.2 eV or more. It missed 34 binding energies by 0.20 eV on average, or 0.05% (RPBE by 0.26 eV and PBEsol by 0.27 eV), and by 0.7 at most. In a change of those from one species or surface to another it missed by 0.29 eV, or 23% of the changes' mean size. That met our own marks. It had no case like this one, with such a species on this sort of substrate, so these values' errors may be larger. The scale of Zn and Co is set in a metallic crystal, and carries over to other materials less well. On such scales r²SCAN's binding energies of gases were off from measurements by -0.1 to +0.1 eV for Sn, -1.2 to -0.3 eV for Ti, -1.1 to -0.3 eV for Cr, +0.3 to +0.4 eV for Fe and +0.2 to +0.9 eV for Co (at most 0.3%), and no other element was tested. A distance between such a line and another element's has that error too, and shifts between like compounds should be surer. On the molecules by which we chose the PAW files, r²SCAN's shifts differed on average from those of all-electron PySCF, whose whole core relaxes, by 0.14 eV for Zn (6%; 3 molecules; 0.29 eV in the final-state part alone), 0.05 eV for C (1%; 10 molecules; 0.03 eV in the final-state part alone), 0.04 eV for Co (5%; 2 molecules; 0.17 eV in the final-state part alone) and 0.18 eV for Si (7%; 6 molecules; 0.11 eV in the final-state part alone). In tests on Al, Cu or Ru, a line moved by 0.02 eV on average and 0.07 at most with the holes twice as far apart, at the same coverage (6 holes, in PBEsol); by 0.01 eV on average and 0.02 at most with a finer k-mesh (6 holes, in PBEsol); by 0.04 eV on average and 0.14 at most with a cutoff of 600 eV and exact projectors (6 holes, in r²SCAN). At the top of a tall species the holes' distance moved one by 0.11 eV. No thicker slab of a metal was tested. No shift of a surface species from a free molecule was checked against measurements, and such a one also has the error of the face's vacuum level. The lines are for this coverage, and include the field of the species in the other cells. In three PBEsol tests outside metals, a quarter of the coverage moved a line by 0.14 to 0.37 eV, or 14 to 27% of the species' change to the vacuum level. A line also depends on its structure: bonds 0.02 Å shorter moved one molecule's Hf 4f by 0.22 eV.", "substrate": {"about": "Its own lines are of a hole in a supercell of 81 atoms of the bulk crystal, at the slab's calculated lattice. The scales' crystals have lattices of their own, so even a pure metal's line can differ a little from the one that sets its scale.", "binding_energy_eV": {"Co 2p3/2": {"r²SCAN": 778.54, "RPBE": 778.61, "PBEsol": 778.59}, "Si 2p3/2": {"r²SCAN": 99.39, "RPBE": 99.5, "PBEsol": 99.58}}, "clean_face's_work_function_eV": {"r²SCAN": 5.29, "RPBE": 5.06, "PBEsol": 5.2}, "work_function_with_the_species_in_r²SCAN_eV": 5.08}, "lines": [{"line": "Zn 2p3/2", "atom": "Zn1", "which_is": "Zn in CH3Zn, bonded to C, and to Co of the surface", "atoms_like_it_with_itself": 1, "bond_lengths_ang": {"C": [1.93], "surface Co": [2.36]}, "height_over_the_clean_face's_outermost_heavy_atom_ang": 1.8, "binding_energy_eV": {"r²SCAN": 1021.2, "RPBE": 1021.24, "PBEsol": 1021.26}, "shifts": [{"from": "free ZnMe2's Zn bonded to 2 C", "eV": {"r²SCAN": -2.19, "RPBE": -2.27, "PBEsol": -2.2}, "initial-state_part_in_r²SCAN_eV": 0.79, "final-state_part_in_r²SCAN_eV": -2.98}], "in_r²SCAN": {"bader_charge_without_and_with_the_hole_e": [0.58, 0.9], "species'_gain_of_bader_electrons_with_the_hole": 0.69, "correction_for_the_hole's_images_already_included_eV": -0.02}}, {"line": "C 1s", "atom": "C2", "which_is": "C in CH3, bonded to 3 H, and to Si of the surface", "atoms_like_it_with_itself": 1, "bond_lengths_ang": {"H": [1.09, 1.09, 1.09], "surface Si": [1.89]}, "height_over_the_clean_face's_outermost_heavy_atom_ang": 1.9, "binding_energy_eV": {"r²SCAN": 283.16, "RPBE": 283.27, "PBEsol": 283.29}, "shifts": [{"from": "free ZnMe2's C bonded to 3 H and Zn", "eV": {"r²SCAN": -1.11, "RPBE": -1.22, "PBEsol": -1.2}, "initial-state_part_in_r²SCAN_eV": 1.32, "final-state_part_in_r²SCAN_eV": -2.43}], "in_r²SCAN": {"bader_charge_without_and_with_the_hole_e": [-0.75, -1.37], "species'_gain_of_bader_electrons_with_the_hole": 0.43, "correction_for_the_hole's_images_already_included_eV": -0.03}}, {"line": "C 1s", "atom": "C3", "which_is": "C in CH3Zn, bonded to 3 H and Zn", "atoms_like_it_with_itself": 1, "bond_lengths_ang": {"H": [1.09, 1.09, 1.09], "Zn": [1.93]}, "height_over_the_clean_face's_outermost_heavy_atom_ang": 3.7, "binding_energy_eV": {"r²SCAN": 282.88, "RPBE": 283.06, "PBEsol": 283.11}, "shifts": [{"from": "free ZnMe2's C bonded to 3 H and Zn", "eV": {"r²SCAN": -1.39, "RPBE": -1.44, "PBEsol": -1.38}, "initial-state_part_in_r²SCAN_eV": 0.51, "final-state_part_in_r²SCAN_eV": -1.9}], "in_r²SCAN": {"bader_charge_without_and_with_the_hole_e": [-0.33, -1.17], "species'_gain_of_bader_electrons_with_the_hole": 0.55, "correction_for_the_hole's_images_already_included_eV": -0.25}}, {"line": "Co 2p3/2", "atom": "Co4", "which_is": "surface Co bonded to 7 Si, and to Zn of the species", "atoms_like_it_with_itself": 1, "bond_lengths_ang": {"Si": "2.26 to 2.34", "species Zn": [2.36]}, "height_over_the_clean_face's_outermost_heavy_atom_ang": -0.6, "binding_energy_eV": {"r²SCAN": 778.4, "RPBE": 778.46, "PBEsol": 778.46}, "shifts": [{"from": "the substrate's own line", "eV": {"r²SCAN": -0.14, "RPBE": -0.15, "PBEsol": -0.13}, "initial-state_part_in_r²SCAN_eV": 0.01, "final-state_part_in_r²SCAN_eV": -0.15}], "in_r²SCAN": {"bader_charge_without_and_with_the_hole_e": [-1.18, -0.86], "correction_for_the_hole's_images_already_included_eV": 0.0}}, {"line": "Si 2p3/2", "atom": "Si5", "which_is": "surface Si bonded to 3 Co and 3 Si, and to C of the species", "atoms_like_it_with_itself": 1, "bond_lengths_ang": {"Co": [2.32, 2.33, 2.33], "Si": [2.59, 2.59, 2.6], "species C": [1.89]}, "height_over_the_clean_face's_outermost_heavy_atom_ang": 0.0, "binding_energy_eV": {"r²SCAN": 98.95, "RPBE": 99.07, "PBEsol": 99.17}, "shifts": [{"from": "the substrate's own line", "eV": {"r²SCAN": -0.44, "RPBE": -0.43, "PBEsol": -0.41}, "initial-state_part_in_r²SCAN_eV": -0.44, "final-state_part_in_r²SCAN_eV": 0.0}], "in_r²SCAN": {"bader_charge_without_and_with_the_hole_e": [1.07, 0.02], "correction_for_the_hole's_images_already_included_eV": 0.0}}], "agreement_of_the_functionals": {"shifts_whose_sign_they_agree_on": 5, "shifts_whose_sign_they_disagree_on": 0, "their_mean_span": "0.06 eV, or 5% of the shifts' mean size"}, "clean_face's_top_atoms'_binding_energies_in_r²SCAN_eV": ["Si bonded to 3 Co and 3 Si, 0.0 Å deep: 98.54", "Co bonded to 7 Si, 0.7 Å deep: 778.24", "Si bonded to 4 Co and 3 Si, 1.4 Å deep: 99.23", "Si bonded to 4 Co, 2.9 Å deep: 99.33"], "structure": {"about": "In Å, with z along the outward normal. The atoms with lines are numbered, and the rest of the species and the slab's nearest atoms follow.", "cell_ang": [[11.259, 0.0, 0.0], [-5.629, 9.75, 0.0], [0.0, 0.0, 22.0]], "atoms": ["Zn1 0.00 0.00 0.00", "C2 -3.78 2.17 0.12", "C3 -0.04 0.04 1.93", "Co4 0.01 -0.02 -2.36", "Si5 -3.75 2.16 -1.77", "H 0.01 -0.98 2.33", "H -0.96 0.50 2.29", "H 0.80 0.60 2.32", "H -2.89 1.66 0.51", "H -3.79 3.20 0.48", "H -4.67 1.65 0.48", "Si -1.89 -1.11 -1.79", "Si 1.89 -1.10 -1.74", "Si 0.01 2.18 -1.79", "Si -1.86 1.07 -3.19", "Si 0.01 -2.17 -3.21", "Si 1.88 1.06 -3.21", "Co -5.64 3.25 -2.56", "Co -3.74 -0.05 -2.52", "Co -1.84 3.25 -2.52", "Si 0.01 -0.01 -4.70", "Si -3.73 4.32 -3.19", "Si -5.62 1.06 -3.18"]}, "run_times": ["the ground state of a slab in VASP, in PBEsol and then RPBE and then r²SCAN (90 atoms): 1,993 s on 16 vCPUs (AMD EPYC).", "a core hole of a slab in VASP, in PBEsol and then RPBE and then r²SCAN, 5 runs (90 atoms): 1,448 to 1,805 s each on 16 vCPUs (AMD EPYC, Intel Xeon)."]}